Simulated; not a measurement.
{"formula": "Ag2HgGeTeS3", "space_group": "Cm", "property": "Seebeck coefficient against doping and temperature", "of": {"carriers": "electrons"}, "method": {"name": "Boltzmann equation at a constant relaxation time, on r²SCAN's bands with spin–orbit coupling and without rVV10", "program": "The DFT code and BoltzTraP2 26.3.1", "known_error": "In our tests on 18 doped crystals with gaps under 1 eV in r²SCAN, it missed 76 measured coefficients by 24 μV/K in the median, and nine in ten by under 100."}, "notes": ["BoltzTraP2 interpolated the bands from 403 k-points that symmetry leaves distinct, and misses further points near the edges by about 1 meV.", "The undoped values hang on the gap, and the coefficient above all on the assumption that electrons and holes have the same relaxation time. At 300 K they hold only for a perfect crystal, since a real one's defects can outnumber so few carriers.", "Each mass is that of one parabolic band with as many electrons and the same conductivity or Seebeck coefficient. Those are of the electrons alone, and count the undoped crystal's own among them.", "The values without an axis are for grains of all orientations side by side. In so low a symmetry the axes are the conductivity's principal ones, which are found anew at each doping and temperature.", "While one sign of carrier conducts, the coefficient depends on how the relaxation time changes with energy, and not on its length. The second set of values has scattering in proportion to the density of states, which in doped crystals missed measurements by more, nearly always falling short, and sometimes had the wrong sign.", "Doping only moves the Fermi level in the static crystal's bands, which is crude at 10²¹ per cm³. Phonon drag and polarons are left out, and whether the crystal can be so doped or so heated isn't calculated.", "The remaining notes are on the crystal's structure and ground state.", "r²SCAN+rVV10 puts Cu's and Ag's filled d levels too high, so such a compound's gap is typically 0.6 to 1.1 eV too narrow, and can close."], "caution": "Some of these results are doubtful; see the notes after them.", "values": {"net_doping_per_cm3": [1e+18, 1e+19, 1e+20, 1e+21], "seebeck_coefficient_microvolt_per_K": {"300 K": [-228, -82, -27, null], "600 K": [-167, -146, -62, null], "900 K": [-107, -142, -101, null]}, "seebeck_coefficient_with_scattering_by_density_of_states_microvolt_per_K": {"300 K": [-177, -40, 0, null], "600 K": [-187, -86, 1, null], "900 K": [-137, -105, -7, null]}, "seebeck_coefficient_by_axis_microvolt_per_K": {"best conducting": {"300 K": [-228, -81, -29, null], "600 K": [-85, -141, -64, null], "900 K": [-11, -97, -103, null]}, "second": {"300 K": [-226, -84, -28, null], "600 K": [-213, -152, -65, null], "900 K": [-172, -172, -107, null]}, "third": {"300 K": [-229, -81, -24, null], "600 K": [-228, -144, -55, null], "900 K": [-179, -165, -90, null]}}, "conductivity_over_relaxation_time_1e18_per_ohm_m_s": {"300 K": [0.2, 1.7, 11, null], "600 K": [0.45, 1.6, 10, null], "900 K": [1.5, 2.1, 9.9, null]}, "conductivity_over_relaxation_time_by_axis_1e18_per_ohm_m_s": {"best conducting": {"300 K": [0.21, 1.8, 12, null], "600 K": [0.53, 1.7, 12, null], "900 K": [1.8, 2.3, 11, null]}, "second": {"300 K": [0.21, 1.8, 11, null], "600 K": [0.45, 1.7, 11, null], "900 K": [1.4, 2.1, 11, null]}, "third": {"300 K": [0.18, 1.6, 8.6, null], "600 K": [0.38, 1.4, 8.4, null], "900 K": [1.2, 1.7, 8.0, null]}}, "undoped_seebeck_coefficient_microvolt_per_K": {"300 K": -287, "600 K": -136, "900 K": -100}, "undoped_seebeck_coefficient_with_scattering_by_density_of_states_microvolt_per_K": {"300 K": -428, "600 K": -205, "900 K": -140}, "undoped_seebeck_coefficient_by_axis_microvolt_per_K": {"best conducting": {"300 K": -129, "600 K": -21, "900 K": 3}, "second": {"300 K": -367, "600 K": -204, "900 K": -169}, "third": {"300 K": -431, "600 K": -234, "900 K": -180}}, "undoped_conductivity_over_relaxation_time_1e18_per_ohm_m_s": {"300 K": 0.011, "600 K": 0.38, "900 K": 1.4}, "undoped_conductivity_over_relaxation_time_by_axis_1e18_per_ohm_m_s": {"best conducting": {"300 K": 0.014, "600 K": 0.47, "900 K": 1.8}, "second": {"300 K": 0.011, "600 K": 0.36, "900 K": 1.4}, "third": {"300 K": 0.0091, "600 K": 0.31, "900 K": 1.1}}, "undoped_carriers_of_each_sign_per_cm3": {"300 K": 4.7e+16, "600 K": 1.9e+18, "900 K": 8.3e+18}, "fermi_level_above_the_conduction_band_bottom_eV": {"300 K": [0.0, 0.12, 0.41, null], "600 K": [-0.01, 0.09, 0.4, null], "900 K": [0.04, 0.09, 0.37, null]}, "conductivity_mass_in_electron_masses": {"300 K": [0.14, 0.16, 0.27, null], "600 K": [0.16, 0.18, 0.27, null], "900 K": [0.2, 0.2, 0.29, null]}, "seebeck_mass_in_electron_masses": {"300 K": [0.12, 0.13, 0.2, null], "600 K": [0.13, 0.14, 0.23, null], "900 K": [0.16, 0.16, 0.26, null]}, "highest_power_factor_over_relaxation_time_1e10_W_per_m_K2_s": {"300 K": 1.3, "600 K": 5.9, "900 K": 15}, "doping_at_that_power_factor_per_cm3": {"300 K": 4e+18, "600 K": 2e+20, "900 K": 2e+20}, "seebeck_coefficient_at_that_power_factor_microvolt_per_K": {"300 K": -130, "600 K": -63, "900 K": -96}, "with_a_coefficient_of_at_least_100_microvolt_per_K": {"highest_power_factor_over_relaxation_time_1e10_W_per_m_K2_s": {"600 K": 3.6, "900 K": 10}, "doping_at_that_power_factor_per_cm3": {"600 K": 2e+19, "900 K": 1e+20}, "seebeck_coefficient_at_that_power_factor_microvolt_per_K": {"600 K": -114, "900 K": -100}}, "gap_of_these_bands_eV": 0.26}, "structure": {"cell": {"a": 8.299, "b": 7.956, "c": 7.139, "beta": 124.1}, "sites": [["Ag", "4b", 0, 0.1998, 0], ["Hg", "2a", 0.4423, 0, 0.477], ["Ge", "2a", 0.9406, 0, 0.4612], ["Te", "2a", 0.3139, 0, 0.7557], ["S", "2a", 0.8216, 0, 0.6726], ["S", "4b", 0.3535, 0.2756, 0.2332]], "relaxed_in": "r²SCAN+rVV10", "starting_structure": "a calculated one from the Open Quantum Materials Database"}, "ground_state": {"method": "r²SCAN+rVV10", "program": "dft", "energy_above_hull_meV_per_atom": 41, "magnetic_order": "none"}, "notes_on_the_results": {"notes": ["The undoped crystal's own electrons and holes change the coefficient by 10 μV/K or more up to 10¹⁸ per cm³ at 600 K and up to 10¹⁹ at 900 K, and the second set's often at heavier doping and lower temperature too. Those values hang on the gap, and on giving electrons and holes the same relaxation time. r²SCAN usually makes a gap too narrow. HSE06 gives these bands a gap of 0.80 eV.", "The bands have a gap of 0.26 eV, against a gap of 0.26 eV without spin–orbit coupling.", "Within 0.3 eV of their bottom, the conduction bands have minima at Γ (one valley).", "A null Seebeck coefficient at one doping is where the Fermi level would lie over 0.5 eV beyond the gap, which wasn't calculated.", "The highest power factor is sought among the dopings of 10¹⁷ to 10²¹ per cm³ that give the coefficient the carriers' own sign, and leave the Fermi level within 0.5 eV of the gap. At 600 and 900 K it is still rising at one of those limits. At 600 and 900 K its coefficient is under 100 μV/K in size, so the carriers' own conduction of heat would leave a poor thermoelectric."]}, "run_times": {"this_property": ["r²SCAN single point, 2 runs (8 atoms): 12 s (60 k-points) and 14 s (200 k-points) on 4 vCPUs.", "r²SCAN single point with band energies (8 atoms, 128 k-points, bands at 173 k-points): 14 s on 16 vCPUs (AMD EPYC).", "r²SCAN single point with band energies (8 atoms, 128 k-points, bands at 31 k-points): 16 s on 4 vCPUs (Intel Xeon 6975P-C).", "r²SCAN+SOC single point with band energies, 4 runs (8 atoms, 100 k-points): from 27 s (bands at 42 k-points) to 57 s (bands at 149 k-points) on 16 vCPUs (AMD EPYC), summing to 2.9 min.", "BoltzTraP2, band interpolation and Boltzmann transport (8 atoms, 10 bands, 403 irreducible k-points): 30 s on 4 vCPUs (AMD EPYC).", "BoltzTraP2, band interpolation and search for valleys (8 atoms, 10 bands, 403 irreducible k-points): 21 s on 4 vCPUs (AMD EPYC).", "Together these used 56 vCPU-minutes."]}}